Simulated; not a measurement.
{"formula": "LaMg3Ag", "space_group": "Pnma", "property": "relaxed structure and formation energy", "method": {"name": "r²SCAN", "program": "dft", "known_error": "On alloys and other crystals with few anions or none in our tests, it missed measured formation enthalpies by 0.05 eV per atom and volumes by 1.5% on average. Its competing phases and elements may have used any of our builds. Put on one zero, their energies agreed within 0.13 meV per atom in nine of ten, but about one magnetic run in fifty ended in another state."}, "notes": ["A learned potential took the relaxation's first steps, and DFT finished it. No distortion of lower symmetry was looked for, except any that an order of spins or orbitals brings, so the crystal may be unstable against one.", "The hull is built from a list of measured and predicted phases of these elements, in the same method. Most of those were relaxed by a learned potential and then loosely by DFT, which in a few left the potential's cell as it was.", "In our tests the cohesive energies of 22 transition metals missed by 0.4 eV per atom on average, and a compound carries its elements' errors in proportion.", "The states at the Fermi level are averaged over about 0.1 eV.", "A label such as Mg1 counts that element's sites, in the structure's order.", "The formation energy is relative to double hcp La, hcp Mg and fcc Ag.", "Our list of phases has no other structure of this formula, so none was compared."], "caution": "Some of these results are doubtful; see the notes after them.", "values": {"formation_energy_eV_per_atom": -0.158, "energy_above_hull_meV_per_atom": 47, "cohesive_energy_eV_per_atom": 2.54, "band_gap_eV": 0.0, "states_at_fermi_level_per_eV_per_atom": 0.67, "unenhanced_sommerfeld_coefficient_mJ_per_K2_per_mol_of_atoms": 1.57, "density_g_per_cm3": 4.2, "volume_Å3_per_atom": 25.3, "magnetic_order": "antiferromagnetic", "kind_of_order_is_decided_in_this_method": true, "net_moment_μB_per_formula_unit": 0.0, "dimensions_of_bonding": 3, "is_polar": false, "nearest_neighbours_Å": {"Mg–Ag": 2.76, "La–Ag": 3.3}, "neighbours": {"La": "2 Ag at 3.30 Å, 11 Mg at 3.50 to 3.99 Å and 2 La at 3.86 Å", "Mg1": "3 Ag (1 at 2.78 and 2 at 2.86 Å), 6 Mg (1 at 3.11, 4 at 3.19 and 1 at 3.24 Å) and 3 La (2 at 3.56 and 1 at 3.75 Å) [distorted cuboctahedron]", "Mg2": "2 Ag at 2.86 Å, 6 Mg at 3.11 to 3.26 Å and 4 La (2 at 3.50, 1 at 3.85 and 1 at 3.95 Å)", "Mg3": "2 Ag at 2.76 Å (168° apart), 6 Mg (2 at 3.19, 2 at 3.22 and 2 at 3.26 Å) and 4 La (2 at 3.59, 1 at 3.87 and 1 at 3.99 Å)", "Ag": "7 Mg (2 at 2.76, 1 at 2.78 and 4 at 2.86 Å) and 2 La at 3.30 Å"}, "lowest_mixture_of_other_formulas": [{"formula": "LaMg4Ag", "space_group": "P-62m", "share_of_atoms": 0.6, "formation_energy_eV_per_atom": -0.183, "structure_is_by_analogy": true}, {"formula": "LaMg2Ag", "space_group": "Cmcm", "share_of_atoms": 0.4, "formation_energy_eV_per_atom": -0.238, "structure_is_from": "OQMD"}], "energy_above_that_mixture_meV_per_atom": 47}, "structure": {"cell": {"a": 9.394, "b": 4.374, "c": 12.314}, "sites": [["La", "4c", 0.1692, 0.25, 0.0047], ["Mg", "4c", 0.055, 0.25, 0.4158], ["Mg", "4c", 0.3529, 0.25, 0.2838], ["Mg", "4c", 0.3957, 0.25, 0.7309], ["Ag", "4c", 0.1301, 0.25, 0.6343]], "relaxed_in": "r²SCAN", "before_relaxation": {"source": "a calculated one from the Alexandria database", "space_group": "Pnma", "cell": {"a": 9.315, "b": 4.417, "c": 12.317}, "sites": [["La", "4c", 0.1646, 0.25, 0.0067], ["Mg", "4c", 0.0546, 0.25, 0.4157], ["Mg", "4c", 0.3522, 0.25, 0.2865], ["Mg", "4c", 0.4003, 0.25, 0.7295], ["Ag", "4c", 0.1334, 0.25, 0.6334]]}}, "notes_on_the_results": {"notes": ["DFT often gives a metal weak moments that the real one lacks, so this one's may not be real."]}, "run_times": {"relaxation_and_ground_state": ["The learned potential PET-MAD, first guess at the structure, which DFT may not use (20 atoms): 13 s on 4 vCPUs (AMD EPYC).", "r²SCAN single point, 2 runs (20 atoms): 25 s (72 k-points, light settings) and 62 s (20 k-points, spin-polarised) on 4 vCPUs (Intel Xeon).", "r²SCAN single point, 13 runs (spin-polarised): from 26 s (20 atoms, 72 k-points, light settings) to 3.0 min (40 atoms, 32 k-points, light settings) on 16 vCPUs, summing to 18 min.", "r²SCAN relaxation (20 atoms, 84 k-points, spin-polarised, 5 steps): 77 s on 16 vCPUs (Intel Xeon).", "r²SCAN single point with band energies (20 atoms, 192 k-points, bands at 138 k-points, spin-polarised): 3.8 min on 16 vCPUs (Intel Xeon).", "Together these used 6.4 vCPU-hours."]}}